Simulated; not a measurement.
{"formula": "PdCu4Ga", "space_group": "P-3m1", "property": "plasma frequency and Fermi velocity", "method": {"name": "r²SCAN", "program": "The DFT code and BoltzTraP2 26.3.1", "known_error": "In our tests on 28 metals, its plasma frequencies missed the measured ones by 13% in the median and were mostly too high, most of all in the magnets Fe and FeSn, at 1.7 and 2.6 times the measured."}, "notes": ["BoltzTraP2 interpolated the bands from 724 irreducible k-points. The sums over the Fermi surface are at 300 K, without spin–orbit coupling. The plasma frequency is Drude's, unscreened. All electrons are taken to have one mean free path λ, which isn't calculated. Correlations that make electrons heavier are left out."], "values": {"plasma_frequency_eV": 7.46, "rms_fermi_velocity_1e5_m_per_s": 9.18, "resistivity_times_mean_free_path_1e-16_ohm_m2": 8.33, "lowest_plasma_frequency_eV": 7.39, "highest_plasma_frequency_eV": 7.49, "resistivity_times_mean_free_path_along_best_axis_1e-16_ohm_m2": 8.11, "resistivity_times_mean_free_path_along_worst_axis_1e-16_ohm_m2": 8.81}, "structure": {"cell": {"a": 4.147, "c": 5.055}, "sites": [["Pd", "1a", 0, 0, 0], ["Cu", "2d", "1/3", "2/3", 0.1909], ["Cu", "2d", "1/3", "2/3", 0.687], ["Ga", "1b", 0, 0, 0.5]], "relaxed_in": "r²SCAN", "starting_structure": "a calculated one from the Alexandria database"}, "ground_state": {"method": "r²SCAN", "program": "dft", "energy_above_hull_meV_per_atom": 83, "magnetic_order": "none"}, "notes_on_the_results": {"notes": ["The plasma frequency is 7.49 eV in the ab plane and 7.39 along c, with a root mean square of 7.46. On their own k-mesh, these sums have 0.32 states per eV and atom at the Fermi level.", "The resistivity times λ is 8.11 × 10⁻¹⁶ Ω m² in the ab plane and 8.81 along c, with a harmonic mean of 8.33."]}, "run_times": {"this_property": ["r²SCAN single point with band energies, 4 runs (6 atoms, 800 k-points): from 13 s (bands at 101 k-points) to 25 s (bands at 320 k-points) on 4 vCPUs (Intel Xeon), summing to 75 s.", "r²SCAN single point with band energies (6 atoms, 800 k-points, bands at 724 k-points): 9 s on 16 vCPUs (AMD EPYC).", "BoltzTraP2, band interpolation and Boltzmann transport, 3 runs (6 atoms, 4 bands): from 9 s (306 irreducible k-points) to 12 s (724 irreducible k-points) on 4 vCPUs (AMD EPYC), summing to 33 s.", "Together these used 9.6 vCPU-minutes."]}}